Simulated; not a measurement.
{"formula": "RbNaPaBr6", "space_group": "P-31c", "property": "orbital make-up of the electronic states", "method": {"name": "r²SCAN+rVV10, with Löwdin's projections of the states", "program": "our DFT code", "known_error": "In our tests on 61 crystals, our DFT code and VASP agreed within 0.05 eV on a centre and 1 point on a share nine times in ten, but another choice of orbitals often changes a share by 10 to 60% of itself, and typically moves a centre by 0.1 eV, or by 0.3 for an early metal's d and 0.7 for a metal's p."}, "notes": ["Our DFT code projects the states on free atoms' orbitals, made orthogonal by Löwdin's method, and our own script averages over energy, so counts and shares are approximate.", "A shell's centre is the mean energy of the middle 80% of its filled states, over all its element's atoms, and its marks are the means around their 10% and 90% points. Its count includes its share of the bonds, so a formally empty shell has one too.", "Energies are from the valence-band top, and states are counted down to −12 eV, or −17 for Rb 4p, Pa 6d and Br 4p. A shell may have gaps between its marks, so its centre is a mean and needn't be a level. Weight in a distant band can pull a mark far out, and the centre too.", "In reality the 5f states of Pa are much changed by spin–orbit coupling and by correlation, which are left out, so their figures are only a rough guide.", "The shares of the highest filled and the lowest empty state are means over any states that are degenerate with them. Those within 0.3 eV can differ, since a flatter band nearby can outweigh that state.", "The rest of the states lies in shells that aren't named, such as most elements' outer s, or in no orbital, as between the atoms. Most metals' empty p shells aren't projected on, so their neighbours' counts and shares take in part of that weight.", "The d shell of Pa is wide enough to take in part of the neighbours' states, so its weight in the filled states can be too high.", "These states are calculated without spin–orbit coupling, which would split Br 4p and Rb 4p.", "The remaining notes are on the crystal's structure and ground state.", "Few compounds of Pa have been made, so a missing competing phase is likelier than usual.", "A partly filled 5f shell has several states in r²SCAN, and a calculation can end in one that is up to 0.1 eV per atom above the lowest, with another gap and another ranking of the magnetic orders.", "r²SCAN puts the filled 5f levels of protactinium too high and the empty ones too low, so the real gap may be much wider than r²SCAN's, as it was by 1.5 to 2 eV in our tests of three dioxides.", "With spin–orbit coupling a gap in r²SCAN+rVV10 is usually too narrow, so it needn't be nearer the real one than the gap without.", "r²SCAN+rVV10 can choose the wrong magnetic order, or give one to a crystal that really has none."], "caution": "The crystal's structure or ground state is in some doubt; see the notes after the results.", "structure": {"cell": {"a": 7.472, "c": 14.128}, "sites": [["Rb", "2b", 0, 0, 0], ["Na", "2c", "1/3", "2/3", 0.25], ["Pa", "2d", "2/3", "1/3", 0.25], ["Br", "12i", 0.0131, 0.378, 0.6343]], "relaxed_in": "r²SCAN+rVV10", "starting_structure": "a calculated one from the Alexandria database"}, "values": {"filled_shells": {"Rb 4p": {"electrons_per_atom": 6.0, "centre_eV": -11.11, "lower_mark_eV": -11.1, "upper_mark_eV": -11.1}, "Pa 6d": {"electrons_per_atom": 2.2, "centre_eV": null, "lower_mark_eV": null, "upper_mark_eV": -3.5}, "Pa 5f": {"electrons_per_atom": 1.8, "centre_eV": -1.3, "lower_mark_eV": -3.2, "upper_mark_eV": 0.0}, "Br 4p": {"electrons_per_atom": 5.4, "centre_eV": -3.3, "lower_mark_eV": -4.3, "upper_mark_eV": -2.6}}, "shares_within_0.3_eV_of_the_valence_band_top_percent": {"Pa 5f": 99}, "shares_within_0.3_eV_of_the_conduction_band_bottom_percent": {"Pa 5f": 87, "Br 4p": 11, "the rest": 3}, "shares_of_the_highest_filled_state_percent": {"Pa 5f": 99}, "shares_of_the_lowest_empty_state_percent": {"Pa 5f": 88, "Br 4p": 8, "the rest": 3}, "other_spins_edge_below_the_valence_band_top_eV": 2.46, "other_spins_edge_above_the_conduction_band_bottom_eV": 0.42, "top_and_bottom_have_opposite_spins": false}, "ground_state": {"method": "r²SCAN+rVV10", "program": "our DFT code", "energy_above_hull_meV_per_atom": 25, "magnetic_order": "ferromagnetic", "kind_of_order_is_decided_in_this_method": false}, "notes_on_the_results": {"notes": ["Part of Pa 6d lies far down, among the s bands, which pull its lower mark down to −15.6 eV, and can pull its centre too, which comes out at −5.62 eV, so neither is given as a value.", "The highest energy at which Rb 4p holds most of the states is −11.09 eV, and the next band begins 6.45 eV above that.", "The remaining notes are on the crystal's structure and ground state.", "The ground state's moments on protactinium are the spins alone, without the orbital moments that spin–orbit coupling brings. The real moments on protactinium, and their order, may be quite different, or they may vanish.", "The magnetic order is undecided, since the lowest states are too close to rank with confidence. The spins lie 7.5 Å or more apart and hardly couple, so they would be paramagnetic at all but the lowest temperatures."]}, "run_times": {"this_property": ["Our DFT code, r²SCAN+rVV10 single point with density of states (18 atoms, 48 k-points, 324-point k-mesh for the density of states, spin-polarised): 97 s on 16 vCPUs (Intel Xeon)."]}}